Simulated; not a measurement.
{"formula": "AcIBrF", "space_group": "R3m", "property": "band gap", "method": {"name": "HSE06, without phonons or spin–orbit coupling, but for the values that name the coupling", "program": "dft"}, "notes": ["The change that spin–orbit coupling makes to the gap is from HSE06 made self-consistent with it.", "Coordinates of k are in the reciprocal axes of the conventional cell."], "structure": {"cell": {"a": 4.393, "c": 22.377}, "sites": [["Ac", "3a", 0, 0, 0], ["I", "3a", 0, 0, 0.2309], ["Br", "3a", 0, 0, 0.4207], ["F", "3a", 0, 0, 0.667]], "relaxed_in": "r²SCAN+rVV10", "starting_structure": "a calculated one from the Alexandria database"}, "values": {"band_gap_eV": 4.54, "gap_type": "indirect", "valence_top_at": "Γ", "conduction_bottom_at": "zone-boundary point k = (0, 0, 1.5)", "least_direct_gap_eV": 4.58, "least_direct_gap_at": "zone-boundary point k = (0, 0, 1.5)", "band_gap_with_spin_orbit_eV": 4.18, "least_direct_gap_with_spin_orbit_eV": 4.22}, "ground_state": {"method": "r²SCAN+rVV10", "program": "dft", "energy_above_hull_meV_per_atom": 10, "band_gap_eV": 3.99, "band_gap_with_spin_orbit_eV": 3.66, "magnetic_order": "none"}, "notes_on_the_results": {"on_the_method": {"known_error": "In our tests on ten ionic halides to which it gave 4 to 6 eV, HSE06 was 1.1 to 2.6 eV narrower than the measured band gap."}}, "run_times": {"this_property": ["HSE06 single point with band energies (4 atoms, 49 k-points, bands at 2 k-points): 14 s on 16 vCPUs (Intel Xeon).", "HSE06 single point (4 atoms, 32 k-points): 12 s on 16 vCPUs (Intel Xeon).", "HSE06+SOC single point (4 atoms, 32 k-points): 2.6 min on 16 vCPUs (Intel Xeon).", "Together these used 49 vCPU-minutes."]}}